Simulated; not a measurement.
{"formula": "Ca2ICl3", "space_group": "C2/m", "property": "one free layer's structure and bands, and the energy to peel it off the crystal", "method": {"name": "r²SCAN+rVV10, with HSE06 for the gap that is marked so", "program": "dft", "known_error": "In our tests its exfoliation energies lay within the wide scatter of measurements for three crystals and 35% under the one measurement for a fourth, the gaps of 11 monolayers were on average a fifth narrower than tunnelling spectra give on a substrate (which itself narrows them), and the ionisation energies of three dichalcogenides were within 0.15 eV of the usual values on a substrate, so that with the narrow gaps their affinities came out 0.4 to 0.6 eV too large, while wide-gap BN's ionisation energy was 1.5 eV too small. Those tests were all without HSE06."}, "notes": ["The layer's other figures leave out spin–orbit coupling.", "The shortest contact between the crystal's layers is I–Cl.", "The layer was relaxed with about 14 Å of vacuum between its images, keeping its symmetry, and wasn't tested for distortions or unstable vibrations. Its cell is converged to about 0.3% by its stress, with any steps made between relaxations in fixed cells.", "The space group and the ground state are the bulk crystal's, as are the sizes of the errors in the later notes, though their warnings about the method hold for the layer too.", "The remaining notes are on the crystal's structure and ground state.", "The gap of a halide in r²SCAN+rVV10 is typically 25 to 35% too narrow, by our tests.", "With spin–orbit coupling a gap in r²SCAN+rVV10 is usually too narrow, so it needn't be nearer the real one than the gap without."], "caution": "Some of these results are doubtful; see the notes after them.", "values": {"exfoliation_energy_meV_per_Å2": 8.1, "exfoliation_energy_meV_per_atom": 41, "layer_band_gap_eV": 4.69, "layer_gap_is_direct": true, "layer_valence_top_at": "Γ", "layer_conduction_bottom_at": "Γ", "layer_band_gap_hse06_eV": 5.45, "layer_band_gap_with_spin_orbit_eV": 4.57, "layer_ionisation_energy_eV": 7.02, "layer_electron_affinity_eV": 2.33, "layer_magnetic_order": "none", "layer_thickness_between_outermost_nuclei_Å": 4.27, "layer_strain_when_freed_percent": {"least": -0.7, "greatest": -0.2}, "layer_spacing_in_the_crystal_Å": 6.19, "shortest_contact_between_layers_Å": 3.89}, "structure": {"free_layer": {"layer_group_in_its_standard_setting": "p2_1/m11", "cell": {"a": 4.181, "b": 14.298, "gamma": 90.0}, "columns": ["element", "x", "y", "height_Å"], "atoms": [["Ca", 0.75, 0.1219, -0.192], ["Ca", 0.25, 0.3778, -0.166], ["Ca", 0.75, 0.6222, 0.166], ["Ca", 0.25, 0.8781, 0.192], ["I", 0.75, 0.2937, -2.133], ["I", 0.25, 0.7063, 2.133], ["Cl", 0.25, 0.0312, -1.439], ["Cl", 0.25, 0.5533, -1.289], ["Cl", 0.75, 0.7908, -1.115], ["Cl", 0.25, 0.2092, 1.115], ["Cl", 0.75, 0.4467, 1.289], ["Cl", 0.75, 0.9688, 1.439]], "relaxed_in": "r²SCAN+rVV10"}, "bulk_crystal": {"cell": {"a": 14.465, "b": 4.19, "c": 14.397, "beta": 121.17}, "sites": [["Ca", "4i", 0.26, 0, 0.1288], ["Ca", "4i", 0.2437, 0, 0.6175], ["I", "4i", 0.102, 0, 0.2153], ["Cl", "4i", 0.1355, 0, 0.7271], ["Cl", "4i", 0.3636, 0, 0.5173], ["Cl", "4i", 0.3542, 0, 0.0071]], "relaxed_in": "r²SCAN+rVV10", "starting_structure": "a calculated one from the Alexandria database"}}, "ground_state": {"method": "r²SCAN+rVV10", "program": "dft", "energy_above_hull_meV_per_atom": 38, "magnetic_order": "none"}, "notes_on_the_results": {"notes": ["Where the edges lie is less sure than the gap, since other valleys may come close.", "In HSE06, by the DFT code, at the same positions and without spin–orbit coupling, the layer's gap is 5.45 eV, direct or nearly so. The crystal's gap in HSE06 is 5.30 eV.", "In the DFT code's r²SCAN+rVV10, the layer's gap is 4.57 eV with spin–orbit coupling and 4.69 eV without.", "The remaining notes are on the crystal's structure and ground state.", "The crystal's relaxation moved far from the starting structure."]}, "run_times": {"this_property": ["r²SCAN+rVV10 single point, 11 runs (12 atoms): from 21 s (60 k-points) to 44 s (12 k-points, cell with vacuum) on 4 vCPUs (Intel Xeon), summing to 4.8 min.", "r²SCAN+rVV10 single point (12 atoms, 60 k-points): 7 s on 16 vCPUs (AMD EPYC).", "r²SCAN+rVV10 relaxation in a fixed cell, 4 runs (12 atoms, 12 k-points, cell with vacuum): from 13 s (4 steps) to 21 s (5 steps) on 16 vCPUs, summing to 70 s.", "r²SCAN+rVV10 single point with band energies, 4 runs (12 atoms, cell with vacuum): from 12 s (8 k-points, bands at 42 k-points) to 52 s (12 k-points, bands at 43 k-points) on 16 vCPUs, summing to 2.1 min.", "HSE06 single point with band energies (12 atoms, 6 k-points, bands at 4 k-points, cell with vacuum): 41 s on 32 vCPUs (Intel Xeon).", "HSE06 single point with band energies (12 atoms, 24 k-points, bands at 1 k-point): 13 s on 16 vCPUs (AMD EPYC).", "r²SCAN+rVV10+SOC single point with band energies, 2 runs (12 atoms, 6 k-points, cell with vacuum): 25 s (bands at 12 k-points) and 41 s (with a search for the band edges over many further k-points) on 16 vCPUs.", "Together these used 2.0 vCPU-hours."]}}